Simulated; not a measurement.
{"fragment": "Ru(cymene)(tmm)", "formula": "RuC14H20", "covered_by": "NH*, 6 in the cell, or 3.8 a nm²", "abbreviations": {"tmm": "trimethylenemethane, C4H6", "cymene": "p-cymene, C10H14"}, "face": "Ru(0001)", "about": "Part of a network of reactions for the thermal atomic layer deposition of Ru on itself. The slab was cut from the crystal at rev-vdW-DF2's lattice (a = 2.711, c = 4.276 Å), and is 6.4 Å thick, with its lowest 50% of atoms held. In rev-vdW-DF2's tests of this slab with Cl, CO and an adatom, a finer k-mesh than the energies' moved an energy of adsorption by up to 0.01 eV (0.5%), a wider cell (where the site was the same) by 0.01 eV (0.6%), and more held layers by 0.07 eV (3.3%), where the percentages are of those energies' mean size.", "method": "Plane-wave PAW DFT in our DFT code. rev-vdW-DF2 made the structures and vibrations, from starts that learned potentials proposed, and r²SCAN+rVV10, optB88-vdW and RPBE are single points on those structures. optB88-vdW is close kin to rev-vdW-DF2, so their agreement shows little. RPBE has no dispersion, so it binds large fragments too weakly, to the slab and to each other. A star marks what is adsorbed. Energies are electronic, with no zero-point energy unless they say so. PET-MAD ran with D3 dispersion. The slab is Ru100, with its lowest 50 atoms held, in a cell of 1.59 nm² by 27.5 Å, with a dipole correction. Its k-mesh is 2×2 shifted for structures and 3×3 shifted for energies, which are extrapolated from a Gaussian smearing of 0.2 eV. Each energy had a search for lower electronic states. rev-vdW-DF2's also tested for a magnet, and the other methods have spin only where it found one. In a bond or a structure the slab's atoms are marked (s) and the layer's (l), and z is from the slab's highest atom under the layer alone. Atoms count as bonded within 1.22 times the sum of their covalent radii plus 0.1 Å, and hollows of different stacking aren't told apart. Wavenumbers are with the slab held still, so by the reduced mass the stretch of a bond to one of its atoms is too low, by up to about half where that atom is much the lighter. The layer is held still too, so the stretch of a heavy atom's bond to one of its light atoms can be several times too low. The layer's copies are spectators, and whatever the equation names is added to them. Every structure has that same count, which stay whole on the slab but are arranged anew, and its energy is taken against the layer alone, as its own search arranged it, which needn't be the lowest way. What is added can squeeze the spectators into the rest of a small cell, which can cost more than on a wide face at this coverage. Only a metal atom that is added, bare or in a complex, may bond to spectators, and not if one of its ligands is their like. Any other bond to one counts as another species, and so as another step. Whether such a layer would form, or last at a process's temperature, isn't tested here.", "the_layer_alone_in_rev-vdW-DF2": {"copies_by_their_bonds": {"N to 3 Ru": 6}}, "known_errors": ["Against 9 binding energies of H, O and small molecules on Ru, Rh and Ir, derived from measurements, the mean absolute error was 0.33 eV (29% of the mean size) in rev-vdW-DF2, 0.49 (43%) in r²SCAN+rVV10, 0.33 (29%) in optB88-vdW and 0.29 (25%) in RPBE. In rev-vdW-DF2, all of them were too strong. RPBE's error is mostly that of NH₃ and two alkanes, which it binds too weakly or not at all. In rev-vdW-DF2, 7 differences between them of over 0.2 eV (0.61 on average) were 25% off, and 100% had the right sign. So rev-vdW-DF2 missed our pass mark (0.2 eV and 25%, with differences under 50% off and 85% right in sign). Trends between faces are barely tested. No measured case had a halogen, a precursor or a large ligand, or was on Mo or a compound.", "In all 26 whole reactions that were checked against tabulated enthalpies (of metal halides, carbonyls and RuO₄), all four methods put the way from the gaseous precursor to the film too far uphill, by a mean 1.6 to 1.9 eV a molecule (47% to 57% of the mean size). Their spread doesn't show this error, and how it's shared among the steps is unknown.", "That check is of clean faces. Among spectators only two values were checked, water's binding among O on Ru and CO's barrier to burning among O on Rh (with 0.44 of a layer, against the measured 0.5), and the mean absolute error was 0.18 eV (20% of the mean size) in rev-vdW-DF2, 0.33 (37%) in r²SCAN+rVV10, 0.18 (21%) in optB88-vdW and 0.27 (30%) in RPBE. These are too few for a pass.", "A lower arrangement may exist. A fragment that is no step's reactant has seldom had such a start.", "Of 161 random states and tops on covered faces, a search twice as long from another seed found one lower by over 0.1 eV for 29 (18%), by 1.12 eV at most, and only a higher one for 25. It found one for 1 of the 2 that had none.", "In 14 random cases with no spin in the narrower cells, VASP's r²SCAN+rVV10 gave the saddles' heights over their two ends within 0.008 eV of this program's on average (1.0% of their mean size), and 0.04 eV at worst."], "search": "The learned potential PET-MAD relaxed 56 starts, and then 32 changes to the lowest. The starts brought the free molecule down onto the layer or into a hole in it, or took its poses from the clean face, so a lower form may lie behind a barrier. Another learned potential relaxed the lowest again. DFT relaxed 5 of the proposed structures.", "reaction": "Ru(cymene)(tmm)(g) → Ru(cymene)(tmm)*", "its_energy_eV": {"covered": {"rev-vdW-DF2": -0.96, "r²SCAN+rVV10": -1.4, "optB88-vdW": -0.95, "RPBE": 1.99, "range": "3.39 eV, 256% of their mean size (0.45 eV without RPBE)", "signs": "differ, but only by RPBE's"}, "clean": {"rev-vdW-DF2": -1.8, "r²SCAN+rVV10": -2.28, "optB88-vdW": -1.74, "RPBE": 1.04}}, "rise_from_the_clean_face_eV": {"rev-vdW-DF2": 0.83, "r²SCAN+rVV10": 0.88, "optB88-vdW": 0.79, "RPBE": 0.95, "range": "0.16 eV, 19% of their mean size (0.09 eV without RPBE)", "signs": "agree"}, "in_rev-vdW-DF2": {"bonded": "C to 1 Ru (×4)", "bonded_on_the_clean_face": "C to 1 Ru (×3); H to 1 Ru", "bonds_to_the_slab_Å": {"C16–Ru(s)": [2.26], "C17–Ru(s)": [2.49], "C19–Ru(s)": [2.4], "C32–Ru(s)": [2.35]}, "own_bonds_Å": {"Ru1–C2": 2.19, "Ru1–C5": 2.03, "C2–C5": 1.44, "Ru1–C6": 2.17, "C5–C6": 1.44, "Ru1–C9": 2.17, "C5–C9": 1.44, "Ru1–C16": 2.31, "C12–C16": 1.51, "Ru1–C17": 2.36, "C16–C17": 1.46, "Ru1–C19": 2.32, "C17–C19": 1.47, "Ru1–C21": 2.17, "C19–C21": 1.45, "C21–C22": 1.51, "C22–C24": 1.53, "C22–C28": 1.53, "Ru1–C32": 2.33, "C21–C32": 1.46, "Ru1–C34": 2.25, "C16–C34": 1.45, "C32–C34": 1.46}, "bader_charge_e": -0.19, "bader_charges_e": {"Ru1": 0.67, "C2": -0.14, "C5": -0.07, "C6": -0.14, "C9": -0.14, "C12": 0.02, "C16": -0.14, "C17": -0.14, "C19": -0.18, "C21": -0.09, "C22": 0.07, "C24": 0.02, "C28": 0.02, "C32": -0.17, "C34": -0.14}, "work_function_eV": {"the_layer_alone": 4.18, "with_it": 3.65}, "wavenumbers_cm-1": "37 49 53 71 79 87 105 119 145 160 170 176 200 233 245 250 270 288 322 334 356 365 370 374 384 403 430 436 448 466 472 563 573 643 722 732 742 746 754 758 777 838 850 871 876 877 879 904 916 934 942 952 970 991 1008 1016 1021 1027 1062 1094 1107 1138 1181 1196 1224 1267 1278 1281 1326 1330 1331 1336 1350 1351 1370 1390 1405 1426 1434 1439 1446 1447 1453 1454 1475 2517 2747 2919 2935 2949 2964 2995 2999 3009 3013 3023 3024 3028 3029 3035 3107 3108 3109 3111 3120", "to_the_nearest_spectators_Å": ["H30–H(l) 2.12", "H26–H(l) 2.15", "H33–N(l) 2.64"], "structure_Å": "Ru1 0.00 0.00 4.03; C2 0.93 0.53 5.93; H3 1.86 0.01 6.16; H4 0.93 1.59 6.18; C5 -0.30 -0.20 6.02; C6 -1.45 0.53 5.55; H7 -1.51 1.60 5.76; H8 -2.40 0.01 5.44; C9 -0.20 -1.55 5.53; H10 0.71 -2.12 5.72; H11 -1.11 -2.15 5.44; C12 -2.34 -1.58 2.58; H13 -2.34 -2.58 2.09; H14 -2.35 -1.79 3.67; H15 -3.28 -1.07 2.32; C16 -1.13 -0.77 2.17; C17 -1.17 0.69 2.10; H18 -2.14 1.18 2.27; C19 0.02 1.52 2.27; H20 -0.14 2.56 2.54; C21 1.30 0.89 2.54; C22 2.53 1.71 2.89; H23 3.00 2.05 1.91; C24 3.62 0.94 3.62; H25 4.50 1.59 3.75; H26 3.94 0.05 3.05; H27 3.27 0.62 4.61; C28 2.19 3.01 3.63; H29 1.69 2.78 4.58; H30 1.53 3.66 3.04; H31 3.12 3.56 3.85; C32 1.41 -0.54 2.26; H33 2.33 -1.07 2.52; C34 0.20 -1.34 2.22; H35 0.29 -2.43 2.35; Ru(s) -1.12 -0.52 -0.08; Ru(s) 0.28 1.85 -0.09; Ru(s) 1.61 -0.52 -0.08; H(l) 3.01 4.90 2.15; H(l) 5.87 0.31 2.15; N(l) 4.31 -2.18 1.19"}, "run_times": ["a search for a fragment's layers with the learned potential PET-MAD (162 atoms): 2,599 s on 16 vCPUs (AMD EPYC).", "anneals by molecular dynamics, and relaxations with a learned potential, and not DFT (112 atoms): 93 s on one shared H100.", "relaxations with a learned potential, and not DFT, 2 runs (112 to 147 atoms): 1 to 2 s each on one shared H100.", "rev-vdW-DF2 relaxation of a slab in our DFT code, 9 runs (112 to 147 atoms): 84 to 2,467 s each on 16 vCPUs (AMD EPYC, Intel Xeon).", "rev-vdW-DF2 single point on a slab in our DFT code, with a search for lower electronic states, 5 runs (112 to 147 atoms): 53 to 1,735 s each on 16 vCPUs (AMD EPYC).", "a search for a fragment's poses with the learned potential PET-MAD (135 atoms): 1,266 s on 16 vCPUs (AMD EPYC).", "a search for a fragment's poses among spectators with the learned potential PET-MAD (147 atoms): 406 s on 16 vCPUs (AMD EPYC).", "r²SCAN+rVV10 single point on a slab in our DFT code, with a search for lower electronic states, 2 runs (112 to 147 atoms): 317 to 1,164 s each on 16 vCPUs (AMD EPYC, Intel Xeon).", "optB88-vdW single point on a slab in our DFT code, with a search for lower electronic states, 2 runs (112 to 147 atoms): 142 to 150 s each on 16 vCPUs (AMD EPYC).", "RPBE single point on a slab in our DFT code, with a search for lower electronic states, 2 runs (112 to 147 atoms): 80 to 273 s each on 16 vCPUs (AMD EPYC, Intel Xeon).", "rev-vdW-DF2 force constants of an adsorbate by finite differences in our DFT code, 6 runs (147 atoms): 1,368 to 2,516 s each on 16 vCPUs (AMD EPYC, Intel Xeon)."]}